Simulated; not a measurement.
{"formula": "SrAu5Al", "space_group": "I-4m2", "property": "relaxed structure and formation energy", "method": {"name": "r²SCAN", "program": "dft", "known_error": "On alloys and other crystals with few anions or none in our tests, it missed measured formation enthalpies by 0.05 eV per atom and volumes by 1.5% on average. Its competing phases and elements may have used any of our builds. Put on one zero, their energies agreed within 0.13 meV per atom in nine of ten, but about one magnetic run in fifty ended in another state."}, "notes": ["A learned potential took the relaxation's first steps, and DFT finished it. No distortion of lower symmetry was looked for, except any that an order of spins or orbitals brings, so the crystal may be unstable against one.", "The values with spin–orbit coupling rest on a further run, with no atom moved. All the others leave it out.", "The hull is built from a list of measured and predicted phases of these elements, in the same method. Most of those were relaxed by a learned potential and then loosely by DFT, which in a few left the potential's cell as it was.", "In our tests the cohesive energies of 22 transition metals missed by 0.4 eV per atom on average, and a compound carries its elements' errors in proportion.", "The states at the Fermi level are averaged over about 0.1 eV.", "A label such as Au1 counts that element's sites, in the structure's order.", "The formation energy is relative to fcc Sr (ferromagnetic in r²SCAN, unlike the real metal; the moments lower that metal by about 8 meV per Sr atom), fcc Au and fcc Al.", "Our list of phases has no other structure of this formula, so none was compared."], "structure": {"cell": {"a": 7.176, "c": 5.327}, "sites": [["Sr", "2a", 0, 0, 0], ["Au", "2c", 0, 0.5, 0.25], ["Au", "8g", 0.3045, 0.3045, 0], ["Al", "2d", 0, 0.5, 0.75]], "relaxed_in": "r²SCAN", "before_relaxation": {"source": "a guess, made by putting other elements into another crystal's structure, and relaxing or resizing it with learned potentials", "space_group": "I-4m2", "cell": {"a": 7.171, "c": 5.367}, "sites": [["Sr", "2a", 0, 0, 0], ["Au", "2c", 0, 0.5, 0.25], ["Au", "8g", 0.3039, 0.3039, 0], ["Al", "2d", 0, 0.5, 0.75]]}}, "values": {"formation_energy_eV_per_atom": -0.513, "energy_above_hull_meV_per_atom": 12, "cohesive_energy_eV_per_atom": 3.73, "band_gap_eV": 0.0, "states_at_fermi_level_per_eV_per_atom": 0.31, "unenhanced_sommerfeld_coefficient_mJ_per_K2_per_mol_of_atoms": 0.74, "density_g_per_cm3": 13.31, "volume_Å3_per_atom": 19.6, "magnetic_order": "none", "formation_energy_with_spin_orbit_eV_per_atom": -0.519, "band_gap_with_spin_orbit_eV": 0.0, "states_at_fermi_level_with_spin_orbit_per_eV_per_atom": 0.3, "dimensions_of_bonding": 3, "is_polar": false, "nearest_neighbours_Å": {"Au–Al": 2.66, "Au–Au": 2.81, "Sr–Au": 3.09}, "neighbours": {"Sr": "12 Au (4 at 3.09 and 8 at 3.32 Å)", "Au1": "2 Al at 2.66 Å and 8 Au at 2.92 Å", "Au2": "6 Au (2 at 2.81, 2 at 2.88 and 2 at 2.92 Å), 2 Al at 2.92 Å and 3 Sr (1 at 3.09 and 2 at 3.32 Å)", "Al": "10 Au (2 at 2.66 and 8 at 2.92 Å)"}, "shortest_distances_of_other_pairs_Å": {"Sr–Al": 3.83}, "lowest_mixture_of_other_formulas": [{"formula": "SrAu5", "space_group": "P6/mmm", "share_of_atoms": 0.533, "formation_energy_eV_per_atom": -0.482, "structure_is_from": "the Materials Project"}, {"formula": "Sr2Au6Al3", "space_group": "R-3c", "share_of_atoms": 0.297, "formation_energy_eV_per_atom": -0.702, "structure_is_by_analogy": true}, {"formula": "Au7Al4", "space_group": "P2_1/m", "share_of_atoms": 0.17, "formation_energy_eV_per_atom": -0.349, "structure_is_from": "our own calculations"}], "energy_above_that_mixture_meV_per_atom": 12}, "notes_on_the_results": {"notes": ["The relaxed crystal is itself among the listed phases, one built by analogy with a form of SrAu₅In.", "No lower state came from starting with parallel spins."]}, "run_times": {"relaxation_and_ground_state": ["The learned potential PET-MAD, first guess at the structure, which DFT may not use (7 atoms): 19 s on 4 vCPUs (AMD EPYC).", "r²SCAN single point, 5 runs (7 atoms): from 10 s (256 k-points, light settings) to 21 s (640 k-points) on 4 vCPUs (AMD EPYC), summing to 75 s.", "r²SCAN relaxation (7 atoms, 7×7×7 k-mesh, 4 steps): 20 s on 4 vCPUs (AMD EPYC).", "r²SCAN single point with band energies (7 atoms, 320 k-points, bands at 216 k-points): 11 s on 16 vCPUs (AMD EPYC).", "r²SCAN single point with density of states (7 atoms, 6×6×6 k-mesh, 12×12×12 k-mesh for the density of states): 28 s on 4 vCPUs (AMD EPYC).", "r²SCAN+SOC single point with density of states (7 atoms, 6×6×6 k-mesh, 12×12×12 k-mesh for the density of states): 26 s on 16 vCPUs (AMD EPYC).", "Together these used 19 vCPU-minutes."]}}